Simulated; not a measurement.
{"formula": "AgGeF5", "space_group": "C2/c", "property": "Seebeck coefficient against doping and temperature", "of": {"carriers": "holes"}, "method": {"name": "Boltzmann equation at a constant relaxation time, on HSE06's bands with spin–orbit coupling, as our own script fitted them to its levels and r²SCAN's", "program": "The DFT code and BoltzTraP2 26.3.1", "known_error": "In our only tests with gaps over 1 eV in r²SCAN, on three oxides and TiCoSb, whose gaps reach 2.2 eV, it fell short of all 14 measured coefficients, typically by a third."}, "notes": ["BoltzTraP2 interpolated the bands from 150 k-points that symmetry leaves distinct, and misses further points near the edges by about 1 meV.", "Each mass is that of one parabolic band with as many holes and the same conductivity or Seebeck coefficient.", "The values without an axis are for grains of all orientations side by side. In so low a symmetry the axes are the conductivity's principal ones, which are found anew at each doping and temperature.", "While one sign of carrier conducts, the coefficient depends on how the relaxation time changes with energy, and not on its length. The second set of values has scattering in proportion to the density of states, which in doped crystals missed measurements by more, nearly always falling short, and sometimes had the wrong sign.", "Doping only moves the Fermi level in the static crystal's bands, which is crude at 10²¹ per cm³. Phonon drag and polarons are left out, and whether the crystal can be so doped or so heated isn't calculated.", "The remaining notes are on the crystal's structure and ground state.", "r²SCAN puts Cu's and Ag's filled d levels too high, so such a compound's gap is typically 1 to 2 eV too narrow, and can close."], "caution": "Some of these results are doubtful; see the notes after them.", "values": {"net_doping_per_cm3": [1e+18, 1e+19, 1e+20, 1e+21], "seebeck_coefficient_microvolt_per_K": {"300 K": [861, 663, 464, 264], "600 K": [884, 686, 487, 287], "900 K": [900, 702, 504, 304]}, "seebeck_coefficient_with_scattering_by_density_of_states_microvolt_per_K": {"300 K": [888, 690, 492, 295], "600 K": [918, 720, 521, 321], "900 K": [922, 723, 525, 324]}, "seebeck_coefficient_by_axis_microvolt_per_K": {"best conducting": {"300 K": [860, 661, 463, 263], "600 K": [891, 693, 494, 294], "900 K": [909, 711, 512, 313]}, "second": {"300 K": [868, 669, 471, 271], "600 K": [878, 679, 481, 280], "900 K": [886, 688, 489, 288]}, "third": {"300 K": [854, 656, 457, 256], "600 K": [878, 680, 481, 281], "900 K": [903, 705, 506, 307]}}, "conductivity_over_relaxation_time_1e18_per_ohm_m_s": {"300 K": [0.00048, 0.0048, 0.048, 0.46], "600 K": [0.00032, 0.0032, 0.032, 0.32], "900 K": [0.00024, 0.0024, 0.024, 0.24]}, "conductivity_over_relaxation_time_by_axis_1e18_per_ohm_m_s": {"best conducting": {"300 K": [0.00068, 0.0068, 0.068, 0.66], "600 K": [0.00047, 0.0047, 0.047, 0.46], "900 K": [0.00036, 0.0036, 0.036, 0.36]}, "second": {"300 K": [0.00049, 0.0049, 0.049, 0.48], "600 K": [0.00033, 0.0033, 0.033, 0.32], "900 K": [0.00024, 0.0024, 0.024, 0.23]}, "third": {"300 K": [0.00027, 0.0027, 0.027, 0.26], "600 K": [0.00017, 0.0017, 0.017, 0.17], "900 K": [0.00013, 0.0013, 0.013, 0.12]}}, "fermi_level_below_the_valence_band_top_eV": {"300 K": [-0.22, -0.16, -0.1, -0.04], "600 K": [-0.47, -0.35, -0.23, -0.11], "900 K": [-0.73, -0.55, -0.37, -0.19]}, "conductivity_mass_in_electron_masses": {"300 K": [59, 59, 59, 61], "600 K": [87, 87, 87, 89], "900 K": [120, 120, 120, 120]}, "seebeck_mass_in_electron_masses": {"300 K": [17, 17, 17, 16], "600 K": [10, 10, 10, 9.9], "900 K": [7.8, 7.8, 7.8, 7.5]}, "highest_power_factor_over_relaxation_time_1e10_W_per_m_K2_s": {"300 K": 3.3, "600 K": 2.6, "900 K": 2.2}, "doping_at_that_power_factor_per_cm3": {"300 K": 1e+21, "600 K": 1e+21, "900 K": 1e+21}, "seebeck_coefficient_at_that_power_factor_microvolt_per_K": {"300 K": 264, "600 K": 287, "900 K": 304}, "gap_of_these_bands_eV": 4.25}, "structure": {"cell": {"a": 8.559, "b": 9.719, "c": 6.117, "beta": 125.13}, "sites": [["Ag", "4e", 0, 0.1296, 0.25], ["Ge", "4c", 0.25, 0.25, 0], ["F", "4e", 0, 0.6821, 0.25], ["F", "8f", 0.1588, 0.0887, 0.0122], ["F", "8f", 0.2378, 0.3068, 0.2651]], "relaxed_in": "r²SCAN", "starting_structure": "a calculated one from the Alexandria database"}, "ground_state": {"method": "r²SCAN", "program": "dft", "energy_above_hull_meV_per_atom": 0, "magnetic_order": "none"}, "notes_on_the_results": {"notes": ["The holes are so heavy that they may hop rather than move in bands, which the calculation assumes.", "The bands are r²SCAN's, corrected by a fit to HSE06's own levels at 40 k-points. Near the edges the fit misses a point that is left out of it by about 1 meV, on average.", "The bands have a gap of 4.25 eV, against a gap of 2.71 eV in r²SCAN with spin–orbit coupling.", "Within 0.3 eV of their top, the valence bands have maxima at the zone-boundary point k = (0, 0, 0.5) (one valley), at the zone-boundary point k = (0, 0, 0.5) (one valley, 0.02 eV lower), at the zone-boundary point k = (0, 1, 0) (one valley, 0.03 eV lower), at Γ (one valley, 0.22 eV lower) and further off at other points. Here k is in the reciprocal axes of the conventional cell. Valleys with a barrier of under 15 meV between them count as one.", "The highest power factor is sought among the dopings of 10¹⁷ to 10²¹ per cm³ that give the coefficient the carriers' own sign, and leave the Fermi level within 0.5 eV of the gap. At 300, 600 and 900 K it is still rising at one of those limits."]}, "run_times": {"this_property": ["r²SCAN+SOC single point with band energies, 5 runs (14 atoms, 48 k-points): from 11 s (bands at 10 k-points) to 35 s (bands at 88 k-points) on 16 vCPUs (Intel Xeon), summing to 96 s.", "Gaussian-process model of a hybrid's correction to the bands, 3 runs: 1 s each on 4 vCPUs (AMD EPYC), summing to 3 s.", "HSE06+SOC single point with band energies, 3 runs (14 atoms, 3×3×3 k-mesh, light settings): from 80 s (bands at 12 k-points) to 1.8 min (bands at 9 k-points) on 16 vCPUs (Intel Xeon), summing to 4.8 min.", "BoltzTraP2, band interpolation and Boltzmann transport (14 atoms, 11 bands, 150 irreducible k-points): 5 s on 4 vCPUs (AMD EPYC).", "BoltzTraP2, band interpolation and search for valleys (14 atoms, 11 bands, 150 irreducible k-points): 2 s on 4 vCPUs (AMD EPYC).", "Together these used 1.7 vCPU-hours."]}}